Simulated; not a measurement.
{"material": "amorphous SiO₂/largely crystalline HfO₂ with an oxide layer of 75% Al and 25% B", "family": "dipole layers between amorphous silica and largely crystalline hafnia", "design": {"dopant": "Al", "codopant": "B", "share": 25}, "added_cations_1e14_per_cm2": {"Al": 5.44, "B": 1.81}, "method": "Learned potentials made this structure. NEP89 quenched the two films, and PET-MAD relaxed them, and then, with every mass set to 25 u, melted the middle of the stack at 5000 K, held it at 3200 K for 4.5 ps, cooled it to 1400 K in 9 ps and then to 100 K, and relaxed it. r²SCAN at 500 eV (PAW, Γ point, dipole correction) then relaxed it for up to 12 steps, towards 0.12 eV/Å. Atoms tagged 0 stayed where the potentials put them, and those tagged 2 moved as one body. The undoped stacks' and crystalline oxides' values were calculated beforehand in the DFT code, with the same PAW files. A threshold shift is the vacuum step of a blank, which is the same stack with a layer of HfO₂, less this stack's.", "check_against_measurements": "This method missed its check: for six elements, differences between mean shifts were 0.32 V off, where 0.25 was allowed and predicting no change gives 0.44. That supports a large change's direction, and not its size. The other quantities are unchecked. Measured with Al alone, in other stacks: +40 mV for each 10¹⁴/cm² (Suarez-Segovia et al., IEEE Electron Device Letters), and +0.12 V for 0.56 nm of its oxide (Zheng et al., IEEE Transactions on Electron Devices, 2022). No measured shift was compared for B.", "limits": "There is no silicon channel, gate metal or fixed charge, and the layer was put at the interface by hand. The potentials have no explicit long-range electrostatics. PET-MAD's energies favour large dipoles more than r²SCAN's do, so it probably exaggerates differences between layers. The slab's free faces can set its gap. The melt's height is fixed by an assumed volume for each oxide, which the added thickness mostly repeats.", "note": "This is one small glass. Its step scatters from glass to glass by 0.6 to 1.2 V, depending on the layer, so only the mean of many is a prediction. A state's shares are as the DFT code divides it among the atoms, and another division would give other shares.", "zero_of_the_shifts": "The blank only adds HfO₂ to HfO₂, which should shift nothing, yet its vacuum step lies 0.26 ± 0.05 V from that of the stack with no layer, for an unknown cause. So the zero of these shifts is unsure by about that much, and those from the blank were mostly more negative than the measured ones.", "threshold_shift_of_all_cells_V": {"mean": 0.13, "standard_error": 0.077, "cells": 128, "mean_from_the_stack_with_no_layer": 0.394}, "r2SCAN": {"vacuum_step_hafnia_less_silica_eV": -2.362, "slab_gap_eV": 2.936, "highest_filled_state_shares": {"O": 0.96, "Si": 0.02, "Hf": 0.0, "Al": 0.02, "B": 0.0}, "lowest_empty_state_shares": {"O": 0.39, "Si": 0.01, "Hf": 0.6, "Al": 0.0, "B": 0.01}, "threshold_shift_V": 1.01, "largest_force_left_eV_per_angstrom": 0.101, "dopants": {"Al": {"effective_coordination_number": 3.91, "oxygen_bond_angstrom": 1.755, "share_of_its_oxygens_on_Si": 0.41, "share_of_its_oxygens_on_Hf": 0.55}, "B": {"effective_coordination_number": 2.7, "oxygen_bond_angstrom": 1.368, "share_of_its_oxygens_on_Si": 0.0, "share_of_its_oxygens_on_Hf": 0.67}}, "Si_O_Si_bridges": 41, "oxygens_on_one_Si": 13, "O_O_bonds": 0}, "structure_from_the_learned_potentials": {"cell_angstrom": [10.5, 10.5, 28.0], "elements": "O O O O Si O O Si O Si O Si O O O O O Si Si O O Si Si Si O Si O O O Si O O O Si Si O O O Si O Si O O Si O Si O O Si O O O O O Si O O O O O O Si O Si Si O O O Si O O Si O O Hf O O O O O Hf O Hf Hf O O O Hf Hf O Hf Hf O O Hf Hf O O O O O O O O O Hf O O Hf Hf O O O O O O O Hf O O O Hf Hf Hf O Hf Hf O O O Hf O O O Hf O O O Hf O Hf O Hf O O Al O O Al O O O O B O Al Al O O Al O O Al B", "tags": "11101010110011101010101001111111010100000111000000000001100111001111000111221212221211212222211111112212122121221211212111211122221221122111212211111111111111111111", "positions_angstrom": [[4.381, 2.26, 14.769], [8.16, 8.436, 9.576], [9.548, 2.211, 12.045], [5.884, 2.443, 5.427], [9.677, 1.509, 10.574], [0.564, 1.267, 5.342], [6.349, 1.938, 12.141], [8.22, 1.629, 8.227], [8.611, 6.003, 9.457], [3.087, 5.974, 10.07], [4.979, 0.571, 7.192], [3.121, 4.092, 7.61], [4.428, 10.477, 12.157], [9.14, 0.028, 10.744], [2.707, 6.163, 17.998], [8.508, 2.124, 5.187], [9.904, 8.282, 11.731], [9.2, 8.319, 5.804], [1.582, 8.29, 8.929], [8.0, 7.351, 5.198], [5.438, 0.843, 9.846], [5.835, 0.018, 8.445], [9.477, 8.995, 10.398], [1.862, 1.843, 8.704], [3.276, 1.653, 5.558], [4.323, 8.044, 8.888], [8.542, 2.217, 9.665], [3.388, 4.97, 8.874], [9.798, 4.81, 11.657], [3.98, 3.271, 13.627], [6.789, 6.688, 15.633], [0.318, 9.071, 9.467], [7.012, 6.582, 7.475], [8.375, 5.494, 11.027], [3.934, 6.487, 6.097], [3.041, 9.01, 9.151], [9.583, 1.3, 7.424], [5.411, 6.386, 5.402], [4.66, 1.943, 6.377], [0.157, 7.94, 5.155], [6.974, 6.236, 5.874], [0.523, 0.628, 15.868], [2.959, 2.348, 9.822], [10.385, 3.545, 12.451], [1.915, 0.639, 7.613], [9.534, 1.0, 5.82], [1.792, 3.168, 7.742], [2.84, 7.321, 5.238], [8.152, 7.243, 8.435], [7.395, 0.229, 8.039], [2.162, 9.77, 5.352], [4.149, 7.168, 7.538], [7.429, 4.682, 5.556], [3.195, 5.057, 6.322], [1.643, 8.293, 5.735], [3.861, 2.515, 12.081], [4.345, 7.002, 10.144], [9.048, 9.944, 5.553], [7.467, 2.858, 7.469], [7.252, 4.344, 11.046], [3.0, 4.878, 11.254], [5.185, 1.15, 11.427], [4.41, 3.12, 7.466], [1.981, 0.748, 5.967], [2.719, 3.274, 11.148], [0.582, 1.595, 9.718], [5.625, 8.954, 8.71], [1.307, 3.11, 11.833], [7.337, 3.072, 5.861], [9.196, 7.953, 7.407], [1.437, 8.235, 7.332], [1.841, 10.194, 15.954], [4.168, 5.627, 15.288], [0.853, 8.09, 19.189], [2.379, 0.308, 22.417], [0.626, 6.707, 22.841], [7.728, 5.512, 19.019], [2.382, 9.555, 20.833], [7.935, 8.726, 13.944], [5.88, 9.562, 20.829], [9.378, 0.31, 22.415], [5.879, 7.035, 21.03], [5.713, 1.525, 16.083], [5.879, 0.312, 22.414], [7.542, 2.993, 19.203], [5.467, 10.415, 14.884], [5.879, 1.785, 21.024], [8.73, 3.253, 15.404], [7.63, 8.149, 21.313], [7.63, 4.267, 22.786], [5.878, 5.562, 22.418], [0.63, 2.895, 21.315], [4.13, 4.266, 22.79], [0.732, 2.958, 19.23], [6.388, 8.596, 15.01], [0.738, 1.691, 17.571], [5.518, 6.107, 18.002], [7.933, 6.568, 12.125], [10.12, 6.867, 14.088], [0.266, 0.164, 19.045], [0.629, 4.265, 22.786], [9.38, 7.03, 21.02], [2.58, 3.928, 13.935], [7.632, 6.709, 22.84], [5.461, 0.82, 17.901], [7.63, 2.899, 21.312], [2.379, 7.028, 21.027], [2.686, 10.14, 14.632], [4.128, 8.147, 21.317], [9.152, 4.162, 18.604], [7.629, 9.517, 22.788], [0.628, 9.514, 22.784], [1.809, 3.364, 16.815], [2.379, 1.778, 21.025], [1.001, 5.79, 15.659], [3.982, 8.435, 19.061], [4.127, 6.708, 22.845], [5.978, 4.246, 18.696], [9.38, 1.781, 21.026], [2.019, 7.283, 14.129], [4.076, 3.511, 19.123], [2.255, 4.346, 18.662], [4.128, 2.898, 21.315], [2.229, 9.442, 18.755], [4.713, 8.189, 13.801], [0.665, 6.977, 17.418], [2.378, 5.558, 22.419], [5.878, 4.313, 20.831], [4.128, 1.458, 22.841], [4.13, 9.516, 22.79], [5.959, 4.947, 15.259], [7.628, 1.459, 22.839], [9.376, 9.558, 20.83], [1.544, 8.788, 16.785], [6.555, 9.931, 18.743], [9.38, 4.307, 20.829], [0.629, 1.456, 22.844], [0.334, 5.328, 18.506], [7.533, 6.976, 17.612], [10.463, 3.611, 14.153], [9.379, 5.561, 22.412], [9.612, 2.682, 17.181], [0.63, 8.144, 21.312], [2.381, 4.307, 20.834], [9.35, 7.426, 17.109], [4.175, 9.899, 13.768], [5.22, 4.279, 13.308], [7.482, 8.169, 19.285], [8.965, 7.647, 13.029], [8.367, 0.214, 18.962], [4.112, 8.068, 16.306], [8.232, 4.7, 16.687], [2.503, 0.452, 17.374], [0.859, 6.719, 14.502], [1.757, 6.832, 9.688], [6.708, 3.616, 12.481], [4.151, 7.155, 17.752], [7.527, 4.042, 14.017], [7.58, 1.712, 15.601], [1.48, 4.142, 15.215], [5.736, 3.576, 16.749], [6.757, 8.919, 17.031], [3.618, 7.223, 14.829], [9.51, 10.343, 19.534]]}, "structure_after_r2SCAN": {"cell_angstrom": [10.5, 10.5, 28.0], "elements": "O O O O Si O O Si O Si O Si O O O O O Si Si O O Si Si Si O Si O O O Si O O O Si Si O O O Si O Si O O Si O Si O O Si O O O O O Si O O O O O O Si O Si Si O O O Si O O Si O O Hf O O O O O Hf O Hf Hf O O O Hf Hf O Hf Hf O O Hf Hf O O O O O O O O O Hf O O Hf Hf O O O O O O O Hf O O O Hf Hf Hf O Hf Hf O O O Hf O O O Hf O O O Hf O Hf O Hf O O Al O O Al O O O O B O Al Al O O Al O O Al B", "tags": "11101010110011101010101001111111010100000111000000000001100111001111000111221212221211212222211111112212122121221211212111211122221221122111212211111111111111111111", "positions_angstrom": [[4.831, 2.083, 14.592], [8.167, 8.411, 9.607], [9.66, 2.185, 12.038], [5.884, 2.443, 5.427], [9.716, 1.428, 10.578], [0.564, 1.267, 5.342], [6.611, 1.757, 12.069], [8.22, 1.629, 8.227], [8.735, 6.006, 9.416], [3.092, 5.954, 10.073], [4.979, 0.571, 7.192], [3.121, 4.092, 7.61], [4.666, 10.358, 12.042], [9.22, -0.05, 10.861], [3.264, 5.834, 17.806], [8.508, 2.124, 5.187], [10.101, 8.129, 11.596], [9.2, 8.319, 5.804], [1.591, 8.284, 8.923], [8.0, 7.351, 5.198], [5.48, 0.913, 9.779], [5.835, 0.018, 8.445], [9.533, 8.943, 10.377], [1.862, 1.843, 8.704], [3.276, 1.653, 5.558], [4.323, 8.034, 8.892], [8.554, 2.112, 9.695], [3.394, 4.96, 8.875], [10.118, 4.705, 11.521], [4.387, 3.13, 13.499], [7.283, 6.408, 15.434], [0.318, 9.102, 9.39], [7.012, 6.582, 7.475], [8.641, 5.398, 10.962], [3.934, 6.487, 6.097], [3.044, 9.0, 9.166], [9.583, 1.3, 7.424], [5.411, 6.386, 5.402], [4.66, 1.943, 6.377], [0.157, 7.94, 5.155], [6.974, 6.236, 5.874], [0.956, 0.267, 15.736], [3.02, 2.294, 9.767], [10.632, 3.441, 12.376], [1.915, 0.639, 7.613], [9.534, 1.0, 5.82], [1.792, 3.168, 7.742], [2.84, 7.321, 5.238], [8.152, 7.243, 8.435], [7.395, 0.229, 8.039], [2.162, 9.77, 5.352], [4.149, 7.168, 7.538], [7.429, 4.682, 5.556], [3.195, 5.057, 6.322], [1.643, 8.293, 5.735], [4.171, 2.441, 11.915], [4.354, 6.98, 10.144], [9.048, 9.944, 5.553], [7.467, 2.858, 7.469], [7.559, 4.218, 10.961], [3.056, 4.813, 11.24], [5.349, 1.108, 11.374], [4.41, 3.12, 7.466], [1.981, 0.748, 5.967], [2.895, 3.192, 11.109], [0.599, 1.579, 9.718], [5.62, 8.958, 8.736], [1.538, 2.878, 11.851], [7.337, 3.072, 5.861], [9.196, 7.953, 7.407], [1.437, 8.235, 7.332], [2.297, 9.868, 15.784], [4.6, 5.365, 15.178], [1.447, 7.794, 19.024], [2.972, -0.015, 22.226], [1.219, 6.384, 22.65], [8.282, 5.239, 18.878], [2.975, 9.232, 20.642], [8.392, 8.56, 13.916], [6.472, 9.239, 20.638], [9.971, -0.014, 22.224], [6.472, 6.712, 20.839], [6.12, 1.237, 15.918], [6.472, -0.011, 22.223], [8.131, 2.687, 19.018], [5.857, 10.148, 14.717], [6.472, 1.462, 20.833], [9.114, 2.923, 15.289], [8.223, 7.826, 21.122], [8.222, 3.943, 22.595], [6.471, 5.238, 22.227], [1.223, 2.571, 21.124], [4.723, 3.943, 22.599], [1.343, 2.611, 19.046], [6.796, 8.328, 14.873], [1.245, 1.394, 17.376], [6.064, 5.774, 17.779], [8.239, 6.366, 12.173], [10.588, 6.667, 13.923], [0.845, -0.147, 18.874], [1.222, 3.941, 22.595], [9.972, 6.707, 20.829], [2.966, 3.731, 13.799], [8.225, 6.386, 22.649], [5.967, 0.494, 17.743], [8.223, 2.576, 21.121], [2.972, 6.704, 20.836], [3.101, 9.82, 14.446], [4.721, 7.824, 21.126], [9.697, 3.906, 18.441], [8.222, 9.194, 22.597], [1.22, 9.191, 22.593], [2.315, 3.078, 16.619], [2.972, 1.454, 20.834], [1.463, 5.562, 15.503], [4.544, 8.105, 18.856], [4.72, 6.384, 22.654], [6.558, 3.933, 18.502], [9.973, 1.457, 20.834], [2.489, 7.02, 13.953], [4.66, 3.196, 18.945], [2.838, 4.015, 18.462], [4.721, 2.575, 21.124], [2.807, 9.159, 18.565], [5.153, 7.921, 13.59], [1.204, 6.666, 17.291], [2.971, 5.235, 22.228], [6.471, 3.99, 20.64], [4.721, 1.134, 22.65], [4.723, 9.193, 22.599], [6.395, 4.688, 15.136], [8.221, 1.136, 22.648], [9.969, 9.235, 20.639], [2.085, 8.463, 16.634], [7.12, 9.63, 18.556], [9.973, 3.984, 20.638], [1.222, 1.133, 22.653], [0.915, 5.011, 18.377], [8.068, 6.674, 17.414], [10.805, 3.449, 14.076], [9.972, 5.237, 22.221], [10.171, 2.462, 16.984], [1.223, 7.821, 21.121], [2.974, 3.983, 20.643], [9.895, 7.094, 16.941], [4.583, 9.616, 13.581], [5.616, 4.137, 13.162], [8.057, 7.87, 19.095], [9.347, 7.452, 12.975], [8.946, -0.103, 18.787], [4.662, 7.784, 16.103], [8.645, 4.397, 16.574], [3.019, 0.16, 17.152], [1.32, 6.49, 14.336], [1.764, 6.823, 9.695], [7.089, 3.4, 12.364], [4.695, 6.832, 17.531], [7.899, 3.73, 13.925], [8.013, 1.357, 15.537], [1.866, 3.901, 15.073], [6.224, 3.258, 16.587], [7.257, 8.598, 16.869], [4.085, 6.949, 14.637], [10.091, 10.024, 19.357]]}, "run_times": ["melt and quench of 2 cells with the learned potential PET-MAD, 64 runs (164 atoms): 2,180 to 7,327 s each on 4 vCPUs (AMD EPYC, Intel Xeon).", "r²SCAN relaxation, 128 runs (164 atoms): 112 to 1,046 s each on 16 vCPUs (AMD EPYC, Intel Xeon).", "HSE06 single point, 4 runs (164 atoms): 366 to 703 s each on 16 vCPUs (AMD EPYC)."]}